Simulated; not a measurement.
{"formula": "MgBe2Br6", "space_group": "C2/c", "property": "band gap", "method": {"name": "HSE06, without phonons or spin–orbit coupling, but for the values that name the coupling", "program": "dft"}, "notes": ["HSE06's band edges were sought on its k-mesh, at points where the ground state's bands lie at or near their edges, and where its own levels pointed to a narrower gap. So a place that symmetry doesn't fix is usually taken from those bands, and is only rough.", "Coordinates of k are in the reciprocal axes of the conventional cell."], "values": {"band_gap_eV": 5.73, "gap_type": "indirect", "valence_top_at": "near k = (0.65, 0, −0.26)", "conduction_bottom_at": "Γ", "least_direct_gap_eV": 5.83, "least_direct_gap_at": "Γ", "band_gap_with_spin_orbit_eV": 5.69}, "structure": {"cell": {"a": 13.276, "b": 12.895, "c": 6.18, "beta": 114.12}, "sites": [["Mg", "4e", 0, 0.2027, 0.25], ["Be", "8f", 0.2082, 0.4215, 0.301], ["Br", "8f", 0.1152, 0.0915, 0.6013], ["Br", "8f", 0.1249, 0.2871, 0.088], ["Br", "8f", 0.1546, 0.4333, 0.5913]], "relaxed_in": "r²SCAN+rVV10", "starting_structure": "a calculated one from the Alexandria database"}, "ground_state": {"method": "r²SCAN+rVV10", "program": "dft", "energy_above_hull_meV_per_atom": 48, "band_gap_eV": 5.16, "magnetic_order": "none"}, "notes_on_the_results": {"notes": ["The gap with spin–orbit coupling is HSE06's, less the 0.04 eV that the coupling takes from the gap in r²SCAN on this structure."], "on_the_method": {"known_error": "In our tests on ten ionic halides to which it gave 4 to 6 eV, HSE06 was 1.1 to 2.6 eV narrower than the measured band gap."}}, "run_times": {"this_property": ["HSE06 single point with band energies (18 atoms, 12 k-points, bands at 6 k-points): 18 s on 16 vCPUs (Intel Xeon).", "r²SCAN single point (18 atoms, 24 k-points): 8 s on 4 vCPUs (Intel Xeon).", "r²SCAN single point (18 atoms, 81 k-points): 15 s on 16 vCPUs (Intel Xeon).", "r²SCAN single point with band energies, 2 runs (18 atoms, 24 k-points): 10 s (bands at 24 k-points) and 18 s (bands at 68 k-points) on 16 vCPUs (Intel Xeon).", "r²SCAN single point with band energies (18 atoms, 24 k-points, bands at 10 k-points): 11 s on 4 vCPUs (Intel Xeon).", "r²SCAN+SOC single point with band energies (18 atoms, 24 k-points, with a search for the band edges over many further k-points): 21 s on 16 vCPUs (Intel Xeon).", "Together these used 23 vCPU-minutes.", "Of these, the runs added for a study of the band edges with spin–orbit coupling (methods run: r²SCAN, r²SCAN+SOC) used 18 vCPU-minutes.", "A calculation may also rest on runs that weren't added for it."]}}